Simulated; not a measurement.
{"formula": "Ce3Al4Si6", "space_group": "P-3m1", "property": "a calculation that gave no result", "of": {"calculation": "the vibrations' shifts with pressure"}, "method": {"name": "the vibrations' shifts with pressure, for the crystal as relaxed in r²SCAN", "program": "dft"}, "notes": ["The remaining notes are on the crystal's structure and ground state.", "r²SCAN leaves the 4f electron of trivalent Ce at the Fermi level, which can make an insulator a metal. A partly filled 4f shell has several states in r²SCAN, and a calculation can end in one that is up to 0.1 eV per atom above the lowest.", "r²SCAN can give a metal moments that are too large, or that the real one lacks, and can choose the wrong order."], "caution": "Some of these results are doubtful; see the notes after them.", "structure": {"cell": {"a": 4.167, "c": 18.148}, "sites": [["Ce", "1a", 0, 0, 0], ["Ce", "2c", 0, 0, 0.3888], ["Al", "2d", "1/3", "2/3", 0.1413], ["Al", "2d", "1/3", "2/3", 0.7557], ["Si", "2d", "1/3", "2/3", 0.2813], ["Si", "2d", "1/3", "2/3", 0.5038], ["Si", "2d", "1/3", "2/3", 0.8964]], "relaxed_in": "r²SCAN", "starting_structure": "a calculated one from the Materials Project"}, "ground_state": {"method": "r²SCAN", "program": "dft", "energy_above_hull_meV_per_atom": 0, "magnetic_order": "ferromagnetic", "kind_of_order_is_decided_in_this_method": false}, "notes_on_the_results": {"notes": ["No shifts with pressure are given, since the cell's shape doesn't follow smoothly.", "The remaining notes are on the crystal's structure and ground state.", "The magnetic order is undecided, since the lowest states are too close to rank with confidence.", "A distortion to a lower symmetry shifts atoms by up to 0.01 Å, which is averaged out in the structure that is given."]}, "run_times": {"this_calculation": ["r²SCAN relaxation in a fixed cell, with its SCF unconverged, 7 runs (26 atoms, 160 k-points, spin-polarised): 5.7 to 8.2 min each on 16 vCPUs (AMD EPYC), summing to 48 min.", "r²SCAN relaxation in a fixed cell, 7 runs (26 atoms, 160 k-points, spin-polarised): from 17 min (4 steps) to 31 min (5 steps) on 32 vCPUs (AMD EPYC), summing to 2.9 h.", "r²SCAN relaxation in a fixed cell, 2 runs (26 atoms, 160 k-points, spin-polarised, 4 steps): 8.5 to 9.6 min each on 16 vCPUs (AMD EPYC).", "Together these used 111 vCPU-hours."]}}